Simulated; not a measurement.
{"formula": "Zr2NiAl2", "space_group": "C2/c", "property": "orbital make-up of the electronic states", "method": {"name": "r²SCAN, with Löwdin's projections of the states", "program": "our DFT code", "known_error": "In our tests on 61 crystals, our DFT code and VASP agreed within 0.05 eV on a centre and 1 point on a share nine times in ten, but another choice of orbitals often changes a share by 10 to 60% of itself, and typically moves a centre by 0.1 eV, or by 0.3 for an early metal's d and 0.7 for a metal's p."}, "notes": ["Our DFT code projects the states on free atoms' orbitals, made orthogonal by Löwdin's method, and our own script averages over energy, so counts and shares are approximate.", "A shell's centre is the mean energy of the middle 80% of its filled states, over all its element's atoms, and its marks are the means around their 10% and 90% points. Its count includes its share of the bonds, so a formally empty shell has one too.", "Energies are from the Fermi level, and states are counted down to −12 eV, or −17 for Zr 4d and Al 3p. A shell may have gaps between its marks, so its centre is a mean and needn't be a level. Weight in a distant band can pull a mark far out, and the centre too.", "Densities of states are of both spins, and are converged to about 5%, except beside narrow peaks and in dips. Those at the Fermi level are averaged over about 0.1 eV, so beside a steep edge they take in its tail.", "The rest of the states lies in shells that aren't named, such as most elements' outer s, or in no orbital, as between the atoms. Most metals' empty p shells aren't projected on, so their neighbours' counts and shares take in part of that weight."], "structure": {"cell": {"a": 9.477, "b": 5.509, "c": 6.896, "beta": 103.84}, "sites": [["Zr", "8f", 0.1425, 0.1046, 0.144], ["Ni", "4e", 0, 0.6909, 0.25], ["Al", "8f", 0.1237, 0.3881, 0.4902]], "relaxed_in": "r²SCAN", "starting_structure": "a calculated one from the Alexandria database"}, "values": {"filled_shells": {"Zr 4d": {"electrons_per_atom": 3.1, "centre_eV": -1.61, "lower_mark_eV": -4.4, "upper_mark_eV": -0.3}, "Ni 3d": {"electrons_per_atom": 8.8, "centre_eV": -2.17, "lower_mark_eV": -3.0, "upper_mark_eV": -1.0}, "Al 3p": {"electrons_per_atom": 2.4, "centre_eV": -2.65, "lower_mark_eV": -6.0, "upper_mark_eV": -0.6}}, "states_at_the_fermi_level_per_eV_per_atom": 0.87, "mean_states_per_eV_per_atom_in_ranges_from_the_fermi_level": {"−1.5 to 0 eV": 0.88, "−0.3 to 0 eV": 0.82, "0 to 0.3 eV": 0.76, "0 to 1.5 eV": 0.55}, "shares_at_the_fermi_level_percent": {"Zr 4d": 62, "Ni 3d": 17, "Al 3p": 14, "the rest": 7}, "states_at_the_fermi_level_per_eV_per_atom_of_its_element": {"Zr 4d": 1.34, "Ni 3d": 0.74, "Al 3p": 0.31}}, "ground_state": {"method": "r²SCAN", "program": "our DFT code", "energy_above_hull_meV_per_atom": 99, "magnetic_order": "none"}, "notes_on_the_results": {"notes": ["Within 1.5 eV of the Fermi level the density of states, per eV and atom and averaged over about 0.1 eV, is highest (1.18) at −0.75 eV. Within 1.5 eV of the Fermi level it is lowest (0.22) at +1.40 eV."]}, "run_times": {"this_property": ["Our DFT code, r²SCAN single point with density of states (10 atoms, 384 k-points, 1,960-point k-mesh for the density of states): 27 s on 16 vCPUs (AMD EPYC)."]}}